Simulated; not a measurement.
{"formula": "PdCuAuIn", "space_group": "F-43m", "property": "plasma frequency and Fermi velocity", "method": {"name": "r²SCAN", "program": "The DFT code and BoltzTraP2 26.3.1", "known_error": "In our tests on 28 metals, its plasma frequencies missed the measured ones by 13% in the median and were mostly too high, most of all in the magnets Fe and FeSn, at 1.7 and 2.6 times the measured."}, "notes": ["BoltzTraP2 interpolated the bands from 120 irreducible k-points. The sums over the Fermi surface are at 300 K, without spin–orbit coupling. The plasma frequency is Drude's, unscreened. All electrons are taken to have one mean free path λ, which isn't calculated. Correlations that make electrons heavier are left out."], "values": {"plasma_frequency_eV": 8.56, "rms_fermi_velocity_1e5_m_per_s": 12.2, "resistivity_times_mean_free_path_1e-16_ohm_m2": 8.17}, "structure": {"cell": {"a": 6.359}, "sites": [["Pd", "4a", 0, 0, 0], ["Cu", "4b", 0.5, 0.5, 0.5], ["Au", "4c", 0.25, 0.25, 0.25], ["In", "4d", 0.75, 0.75, 0.75]], "relaxed_in": "r²SCAN", "starting_structure": "a calculated one from the Open Quantum Materials Database"}, "ground_state": {"method": "r²SCAN", "program": "dft", "energy_above_hull_meV_per_atom": 73, "magnetic_order": "none"}, "notes_on_the_results": {"notes": ["On their own k-mesh, these sums have 0.30 states per eV and atom at the Fermi level."]}, "run_times": {"this_property": ["r²SCAN single point with band energies, 3 runs (4 atoms, 9×9×9 k-mesh): from 11 s (bands at 56 k-points) to 31 s (bands at 320 k-points) on 4 vCPUs (Intel Xeon), summing to 57 s.", "BoltzTraP2, band interpolation and Boltzmann transport, 2 runs (4 atoms, 3 bands): 11 s (120 irreducible k-points) and 12 s (56 irreducible k-points) on 4 vCPUs (AMD EPYC).", "Together these used 5.3 vCPU-minutes."]}}